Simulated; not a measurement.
{"title": "Y dissolved in TaSi₂", "series": ["Guests in TaSi₂, on the Si site", "Guests in TaSi₂, on the Ta site", "Y in silicides, on a metal's site", "Y in silicides, on a non-metal's site"], "method": "Plane-wave PAW DFT in our DFT code, in a neutral periodic cell of the ideal crystal, of fixed size, at 0 K, with no zero-point energy or spin–orbit coupling. The learned potentials PET-MAD-S 1.6 and PET-OMat-S 1.0 proposed starting structures, and give none of the values. r²SCAN relaxed them with quicker settings: a 2×2×2 k-mesh, a smearing of 0.2 eV, coarser grids, larger cores for a host's late metals, and plane waves that fade out around 390 eV. r²SCAN's energies are single points at those structures, on a 5×5×5 mesh (interpolated from a coarser one) with that cutoff at 390 eV and a search for lower electronic and magnetic states, and are extrapolated from a smearing of 0.1 eV to none. PBEsol, RPBE and optB86b-vdW gave single points on the coarse mesh, with spin only where r²SCAN has moments and with those structures stretched to each one's own lattice, and take r²SCAN's correction for the mesh. Tantalum has 13 valence electrons.", "definitions": "A solution energy is that of putting one guest atom in the crystal, and is positive where that costs energy. The guest comes from hexagonal close-packed Y. A removed host atom goes to a reservoir at either of two limits. Each is where the host meets that pure element (body-centred cubic Ta; diamond-cubic Si) or, if that comes first, where the other element's vacancies cost nothing. Each method has its own limits, which are named as in r²SCAN. These are outer bounds, which ignore antisites, the host's other compounds and any that the guest would form. A relaxation volume is by how much the defect would swell the crystal at a fixed shape (which the bulk modulus also assumes), from the cell's pressure. The strain energy is roughly what that swelling would take off the solution energy, and hasn't been taken off. A route's highest saddle includes the making of any vacancy, and so is its activation energy in equilibrium, along its easiest direction. Routes and sites that aren't listed aren't compared, and may be lower.", "known_errors": "These solution energies haven't been checked against measurements. In compounds, activation energies were on average 51% off the measured ones, and 9 of 10 were too high. That misses our mark for the values. In tests, a final mesh 1.6 times as dense moved 9 solution energies by 0.03 eV on average (0.9% of their size, and 0.06 eV at most). Cells of twice the size moved 15 solution energies by 0.05 eV on average (1.4% of their size, and 0.19 eV at most). VASP in our DFT code's place moved 9 solution energies by 0.01 eV on average (0.3% of their size, and 0.03 eV at most).", "doubts": ["Some of these results are doubtful; see the notes after them."], "host": {"name": "TaSi₂", "structure": "CrSi₂ type", "space_group": "P6_222 (180)", "r²SCAN lattice constants, Å": [4.777, 4.777, 6.556], "r²SCAN bulk modulus, GPa": 196, "supercell": "162 sites, at least 13.11 Å from their images", "formation energy, eV per atom": {"r²SCAN": -0.46, "PBEsol": -0.58, "RPBE": -0.44, "optB86b-vdW": -0.45}, "r²SCAN mean Bader charges, e": {"Ta": 0.94, "Si": -0.47}, "r²SCAN chemical potentials, in eV from the pure elements'": {"Ta-rich": {"Ta": 0.0, "Si": -0.69}, "Si-rich": {"Ta": -1.38, "Si": 0.0}}}, "sites": {"on the Ta site": {"solution energy, eV": {"against pure Ta": {"r²SCAN": 1.66, "PBEsol": 1.36, "RPBE": 1.38, "optB86b-vdW": 1.18}, "Ta-rich": {"r²SCAN": 1.66, "PBEsol": 1.36, "RPBE": 1.38, "optB86b-vdW": 1.18}, "Si-rich": {"r²SCAN": 0.28, "PBEsol": -0.39, "RPBE": 0.05, "optB86b-vdW": -0.18}}, "agreement": "r²SCAN, PBEsol, RPBE and optB86b-vdW put its value against pure Ta from 1.18 to 1.66 eV, a spread of 29% of r²SCAN's value.", "in r²SCAN": {"guest's nearest atoms' distances, Å": {"Si": [2.68, 2.68, 2.68, 2.68, 2.79, 2.79, 2.79, 2.79, 2.89, 2.89], "Ta": [3.25, 3.25, 3.25, 3.25]}, "guest's Bader charge, e": 1.33, "guest's Bader volume, Å³": 12.5, "guest's moment, μB": 0.0, "relaxation volume, Å³": 11.6, "those distances in the perfect crystal, Å": {"Si": [2.6, 2.6, 2.6, 2.6, 2.72, 2.72, 2.72, 2.72, 2.83, 2.83], "Ta": [3.24, 3.24, 3.24, 3.24]}, "guest's distance from the site, Å": 0.0, "largest move of a host atom, Å": 0.08, "strain energy of the fixed cell, eV": 0.04, "atoms around the guest (x y z from it, Å)": "Si 1.27 0.68 2.26; Si -1.27 -0.68 2.26; Si 1.27 -0.67 -2.26; Si -1.27 0.68 -2.26; Si 2.45 -1.33 0.01; Si -2.45 1.33 0.01; Si 2.45 1.33 -0.01; Si -2.45 -1.33 -0.01; Si 0.00 2.89 0.00; Si 0.00 -2.89 0.00; Ta -1.19 2.07 2.20; Ta -1.19 -2.07 -2.20; Ta 1.19 2.07 -2.20; Ta 1.19 -2.07 2.20"}}, "on the Si site": {"solution energy, eV": {"against pure Si": {"r²SCAN": 3.2, "PBEsol": 3.21, "RPBE": 3.01, "optB86b-vdW": 2.81}, "Ta-rich": {"r²SCAN": 2.51, "PBEsol": 2.33, "RPBE": 2.34, "optB86b-vdW": 2.13}, "Si-rich": {"r²SCAN": 3.2, "PBEsol": 3.21, "RPBE": 3.01, "optB86b-vdW": 2.81}}, "agreement": "r²SCAN, PBEsol, RPBE and optB86b-vdW put its value against pure Si from 2.81 to 3.21 eV, a spread of 12% of r²SCAN's value.", "in r²SCAN": {"guest's nearest atoms' distances, Å": {"Si": [2.72, 2.73, 2.81, 2.83, 2.83, 3.13, 3.13, 3.23, 3.23], "Ta": [2.79, 2.79, 2.88, 2.88, 2.94]}, "guest's Bader charge, e": 1.32, "guest's Bader volume, Å³": 12.7, "guest's moment, μB": 0.0, "relaxation volume, Å³": 16.9, "those distances in the perfect crystal, Å": {"Si": [2.55, 2.55, 2.62, 2.83, 2.83, 3.15, 3.15], "Ta": [2.6, 2.6, 2.72, 2.72, 2.83]}, "guest's distance from the site, Å": 0.05, "largest move of a host atom, Å": 0.2, "strain energy of the fixed cell, eV": 0.07, "atoms around the guest (x y z from it, Å)": "Si -1.28 0.69 2.30; Si -0.04 -1.46 -2.30; Ta 1.29 -0.75 2.36; Ta 0.00 1.49 -2.36; Si -2.43 -1.41 0.00; Si 2.50 -1.33 0.06; Si 0.10 2.83 -0.06; Ta -2.49 1.45 0.03; Ta 0.00 -2.88 -0.03; Ta 2.54 1.47 0.00; Si -1.13 -1.97 2.15; Si -2.27 0.01 -2.15; Si 2.39 0.00 -2.17; Si 1.20 2.07 2.17"}}}, "compared": {"Ta-rich": {"lowest of these sites": {"r²SCAN": "Ta site", "PBEsol": "Ta site", "RPBE": "Ta site", "optB86b-vdW": "Ta site"}, "each route's highest saddle over the guest on its lowest site, eV": {"by Ta vacancies": {"r²SCAN": 8.69, "PBEsol": 8.57, "RPBE": 7.98, "optB86b-vdW": 8.13}}}, "Si-rich": {"lowest of these sites": {"r²SCAN": "Ta site", "PBEsol": "Ta site", "RPBE": "Ta site", "optB86b-vdW": "Ta site"}, "each route's highest saddle over the guest on its lowest site, eV": {"by Ta vacancies": {"r²SCAN": 7.32, "PBEsol": 6.82, "RPBE": 6.65, "optB86b-vdW": 6.77}}}}, "notes_on_the_results": {"doubts": ["The route by Ta vacancies has doubts, which its own record lists."]}, "run_times": ["r²SCAN relaxation of the perfect supercell, in our DFT code (162 atoms): 145 s on 16 vCPUs (AMD EPYC).", "r²SCAN single points at the full cutoff, on the fine mesh with a search for lower electronic states, and on the coarse mesh, in our DFT code (162 atoms): 557 s on 32 vCPUs (AMD EPYC).", "single points in PBEsol, RPBE, optB86b-vdW, in our DFT code (162 atoms): 196 s on 8 vCPUs (AMD EPYC).", "relaxations of a reference crystal or molecule in each functional, in our DFT code, 8 runs (1 to 9 atoms): 5 to 43 s each on 8 vCPUs (AMD EPYC, Intel Xeon).", "a search for single sites' forms with the learned potential PET-OMat-S 1.0, which only proposes structures, 2 runs (162 atoms): 57 to 64 s each on 4 vCPUs (AMD EPYC).", "r²SCAN relaxations of one site, in our DFT code, 2 runs (162 atoms): 103 to 113 s each on 8 vCPUs (AMD EPYC).", "r²SCAN single points at the full cutoff, on the fine mesh with a search for lower electronic states, and on the coarse mesh, in our DFT code, 2 runs (162 atoms): 32 to 36 s each on one H100.", "single points in PBEsol, RPBE, optB86b-vdW, in our DFT code, 2 runs (162 atoms): 11 to 16 s each on one H100."]}